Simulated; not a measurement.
{"material": "amorphous Hf₀.₈Si₀.₂O₂ on GaN", "family": "amorphous insulators on GaN and silicon carbide", "design": {"channel": "GaN", "host": "Hf", "guest": "Si", "share": 0.2, "nitrogen": 0}, "what": "one cell of amorphous Hf₀.₈Si₀.₂O₂", "formula": "Hf28O70Si7", "method": "Quenched from the melt with the learned potential PET-MAD, which also gave the vibrations, and relaxed with its cell in r²SCAN (our DFT code). The gap with vibrations is from one snapshot, so its difference from the gap at rest is noisy. A gap is at Γ. It passes over one filled level for every 20 anions, and up to as many empty ones that are spread over fewer than ten atoms. The optical permittivity is from r²SCAN in VASP.", "check_against_measurements": {"summary": "Barriers for holes were compared with 18 photoemission values from three groups, mostly of simple oxides on GaN. A change of insulator within one group's values was 0.63 eV off, against 1.03 eV for predicting no change, but among the metal oxides alone it was hardly better than predicting no change. Barriers for electrons failed the same check (1.6 eV off, no better than no change), and oxynitrides, the interface's own dipole and the other properties are unchecked.", "properties": {"barrier for holes": {"bar": "missed, with an error in a change of 0.63 eV, where 0.5 was allowed and predicting no change gives 1.03", "least_change_taken_as_resolved": "0.65 eV"}}, "failed": {"barrier for electrons": "an error in a change of 1.63 eV, against a bar of 0.50 and 1.60 for predicting no change"}}, "caveats": ["The hybrid's gaps of these glasses can miss those of real films by about 2 eV either way. Silica's is 9.9 eV against a measured 8.9 (Afanas'ev and Stesmans, 2000), and MgO's barriers on GaN are 2.3 eV for holes and 0.1 for electrons, against a measured 1.2 and 2.8 (Supardan and colleagues, 2019)."], "caution": "Some of these results are doubtful; see the notes after them.", "quench_ps": 13.8, "partly_crystallised": false, "density_g_cm3": 7.441, "optical_permittivity_zz": 3.623, "gap_ev": {"r2scan": 4.862, "hse06": 5.953, "dielectric_dependent_pbe0": 6.958, "dielectric_dependent_pbe0_with_vibrations": 6.646}, "cations": {"Hf": {"anions_around": 6.071, "median_bond_angstrom": 2.095}, "Si": {"anions_around": 4.0, "median_bond_angstrom": 1.623}}, "largest_force_left_ev_angstrom": 0.027, "structure_from_learned_potential": {"lattice_angstrom": [[11.261, 0.0, 0.0], [0.0, 11.261, 0.0], [0.0, 0.0, 11.261]], "sites_fractional": [["O", 0.5769, 0.0116, 0.849], ["O", 0.533, 0.0012, 0.2689], ["O", 0.9693, 0.2355, 0.7158], ["O", 0.3411, 0.3363, 0.484], ["O", 0.5335, 0.9239, 0.4945], ["O", 0.3165, 0.6256, 0.3987], ["O", 0.6456, 0.1233, 0.0966], ["Si", 0.6068, 0.9862, 0.3904], ["Hf", 0.7235, 0.0222, 0.9719], ["O", 0.9045, 0.2917, 0.3637], ["Hf", 0.2451, 0.9386, 0.7577], ["O", 0.1548, 0.6107, 0.5671], ["O", 0.6438, 0.3449, 0.4585], ["Si", 0.0632, 0.5171, 0.6182], ["Si", 0.6241, 0.4621, 0.3798], ["O", 0.5666, 0.5382, 0.8215], ["Hf", 0.8103, 0.8843, 0.5245], ["O", 0.6558, 0.118, 0.4215], ["O", 0.9384, 0.0029, 0.5855], ["O", 0.3608, 0.5343, 0.1445], ["Hf", 0.1538, 0.2535, 0.7536], ["Hf", 0.2045, 0.792, 0.0129], ["Hf", 0.7148, 0.7815, 0.1645], ["O", 0.6569, 0.4291, 0.2373], ["O", 0.3803, 0.806, 0.0869], ["O", 0.3249, 0.2646, 0.7364], ["Hf", 0.2324, 0.9636, 0.2736], ["O", 0.9521, 0.4876, 0.5227], ["O", 0.6951, 0.7751, 0.6062], ["O", 0.8586, 0.6903, 0.8464], ["Hf", 0.8822, 0.6193, 0.4022], ["O", 0.748, 0.6409, 0.0705], ["O", 0.1157, 0.3822, 0.6219], ["O", 0.2619, 0.0557, 0.4328], ["Si", 0.5261, 0.4189, 0.8952], ["O", 0.9159, 0.7485, 0.5148], ["Hf", 0.3904, 0.6945, 0.2353], ["O", 0.1028, 0.1559, 0.9038], ["O", 0.2375, 0.1422, 0.2312], ["Hf", 0.4502, 0.9324, 0.9764], ["O", 0.8682, 0.4567, 0.9179], ["O", 0.1069, 0.8708, 0.8632], ["O", 0.1917, 0.9648, 0.092], ["Si", 0.8782, 0.5528, 0.8075], ["Hf", 0.9978, 0.3523, 0.2265], ["Hf", 0.2317, 0.4588, 0.0119], ["Hf", 0.9515, 0.302, 0.5285], ["O", 0.3404, 0.8213, 0.8686], ["O", 0.4071, 0.9889, 0.6882], ["O", 0.7279, 0.906, 0.3653], ["Si", 0.6553, 0.219, 0.523], ["O", 0.3256, 0.8324, 0.3411], ["Hf", 0.5649, 0.9067, 0.6668], ["Hf", 0.3688, 0.5036, 0.5168], ["O", 0.5643, 0.7206, 0.2344], ["O", 0.8333, 0.9013, 0.0509], ["O", 0.7162, 0.0013, 0.6369], ["O", 0.863, 0.3191, 0.0952], ["O", 0.8678, 0.7319, 0.2573], ["O", 0.715, 0.5664, 0.4186], ["O", 0.3215, 0.3095, 0.0695], ["O", 0.8259, 0.1665, 0.8954], ["Hf", 0.1133, 0.0109, 0.5256], ["Hf", 0.9328, 0.8318, 0.9117], ["O", 0.1429, 0.363, 0.3227], ["O", 0.0265, 0.7451, 0.0364], ["O", 0.5212, 0.7457, 0.7443], ["O", 0.4825, 0.4792, 0.344], ["O", 0.3268, 0.0602, 0.89], ["O", 0.2406, 0.6279, 0.9366], ["Hf", 0.6371, 0.6158, 0.6674], ["Si", 0.5263, 0.1127, 0.1763], ["O", 0.3412, 0.5694, 0.6825], ["O", 0.895, 0.5091, 0.2316], ["O", 0.3888, 0.4639, 0.9066], ["O", 0.7813, 0.5244, 0.7053], ["O", 0.5467, 0.2867, 0.8517], ["O", 0.0881, 0.4915, 0.115], ["Hf", 0.7633, 0.4686, 0.095], ["O", 0.1944, 0.7201, 0.1817], ["O", 0.0613, 0.6414, 0.3564], ["Hf", 0.2367, 0.2348, 0.3905], ["O", 0.1222, 0.3769, 0.8905], ["Hf", 0.3919, 0.6342, 0.8267], ["O", 0.0853, 0.1889, 0.4858], ["O", 0.0699, 0.242, 0.0986], ["O", 0.009, 0.5506, 0.7459], ["O", 0.538, 0.5322, 0.5557], ["O", 0.1639, 0.0789, 0.686], ["Hf", 0.4736, 0.3976, 0.1751], ["Hf", 0.1836, 0.7392, 0.4448], ["Hf", 0.0264, 0.6463, 0.1816], ["Hf", 0.8477, 0.1012, 0.7198], ["O", 0.8369, 0.9548, 0.8264], ["Hf", 0.4565, 0.1595, 0.7637], ["O", 0.0983, 0.9006, 0.3737], ["O", 0.5566, 0.1905, 0.6219], ["O", 0.5869, 0.4257, 0.029], ["O", 0.4173, 0.0675, 0.0903], ["O", 0.611, 0.8855, 0.0393], ["Hf", 0.9642, 0.2789, 0.9506], ["O", 0.7888, 0.2249, 0.5862], ["Hf", 0.2266, 0.1464, 0.0466], ["O", 0.4852, 0.2337, 0.2402], ["O", 0.1931, 0.8596, 0.5963]]}, "structure_after_r2scan": {"lattice_angstrom": [[11.19, -0.198, 0.046], [-0.198, 11.203, -0.215], [0.046, -0.215, 11.248]], "sites_fractional": [["O", 0.5799, 0.0102, 0.8497], ["O", 0.5243, 0.0035, 0.2692], ["O", 0.9714, 0.2337, 0.7171], ["O", 0.3364, 0.3395, 0.4902], ["O", 0.5364, 0.9149, 0.4899], ["O", 0.3245, 0.6338, 0.3964], ["O", 0.6485, 0.1242, 0.1024], ["Si", 0.6033, 0.9826, 0.385], ["Hf", 0.7251, 0.0205, 0.9739], ["O", 0.9091, 0.292, 0.3654], ["Hf", 0.2423, 0.9369, 0.7548], ["O", 0.166, 0.6081, 0.5615], ["O", 0.641, 0.3407, 0.462], ["Si", 0.0689, 0.5214, 0.6206], ["Si", 0.6222, 0.4563, 0.3853], ["O", 0.5713, 0.5398, 0.8255], ["Hf", 0.807, 0.8824, 0.5128], ["O", 0.661, 0.1132, 0.4215], ["O", 0.9363, 0.0038, 0.5786], ["O", 0.3592, 0.5371, 0.1518], ["Hf", 0.1575, 0.2562, 0.7517], ["Hf", 0.1971, 0.7899, 0.0051], ["Hf", 0.7219, 0.7881, 0.1697], ["O", 0.656, 0.4275, 0.2412], ["O", 0.3776, 0.8059, 0.0833], ["O", 0.3303, 0.2644, 0.7404], ["Hf", 0.226, 0.9561, 0.2639], ["O", 0.9578, 0.4892, 0.5244], ["O", 0.6933, 0.7723, 0.5982], ["O", 0.8407, 0.6863, 0.8397], ["Hf", 0.8853, 0.6138, 0.4087], ["O", 0.7614, 0.6418, 0.0788], ["O", 0.1156, 0.3863, 0.627], ["O", 0.261, 0.0567, 0.4257], ["Si", 0.5281, 0.4219, 0.8984], ["O", 0.9161, 0.7521, 0.518], ["Hf", 0.3925, 0.7042, 0.2325], ["O", 0.1046, 0.158, 0.8996], ["O", 0.2277, 0.1364, 0.2265], ["Hf", 0.4507, 0.9305, 0.973], ["O", 0.8699, 0.4572, 0.9154], ["O", 0.1015, 0.865, 0.8573], ["O", 0.1901, 0.9639, 0.0792], ["Si", 0.8754, 0.5489, 0.8044], ["Hf", 0.001, 0.3567, 0.2278], ["Hf", 0.2322, 0.4594, 0.0189], ["Hf", 0.9527, 0.302, 0.5311], ["O", 0.3348, 0.8199, 0.8642], ["O", 0.4082, 0.9818, 0.6867], ["O", 0.7232, 0.9039, 0.3491], ["Si", 0.6564, 0.2166, 0.525], ["O", 0.3265, 0.8402, 0.3401], ["Hf", 0.5648, 0.9011, 0.6649], ["Hf", 0.3623, 0.5103, 0.517], ["O", 0.5663, 0.7224, 0.2311], ["O", 0.8358, 0.9027, 0.0518], ["O", 0.7167, 0.9976, 0.6333], ["O", 0.8654, 0.3232, 0.0943], ["O", 0.8683, 0.7363, 0.2691], ["O", 0.7151, 0.5625, 0.4302], ["O", 0.3235, 0.3103, 0.0715], ["O", 0.8258, 0.1654, 0.896], ["Hf", 0.1144, 0.0118, 0.5222], ["Hf", 0.9274, 0.8274, 0.9078], ["O", 0.1506, 0.3632, 0.319], ["O", 0.0188, 0.7354, 0.0264], ["O", 0.5278, 0.7444, 0.7504], ["O", 0.481, 0.4741, 0.3517], ["O", 0.3287, 0.0606, 0.8872], ["O", 0.2435, 0.6236, 0.9439], ["Hf", 0.6451, 0.6139, 0.67], ["Si", 0.525, 0.1146, 0.1786], ["O", 0.336, 0.5655, 0.6906], ["O", 0.8922, 0.5101, 0.2383], ["O", 0.3905, 0.4633, 0.9113], ["O", 0.7823, 0.5095, 0.6993], ["O", 0.5511, 0.2884, 0.8543], ["O", 0.0873, 0.4986, 0.1208], ["Hf", 0.7641, 0.4682, 0.0995], ["O", 0.1823, 0.7446, 0.1836], ["O", 0.0626, 0.6389, 0.3552], ["Hf", 0.2375, 0.2345, 0.3871], ["O", 0.1241, 0.3807, 0.8897], ["Hf", 0.3958, 0.6324, 0.8313], ["O", 0.0872, 0.19, 0.487], ["O", 0.0713, 0.2471, 0.0958], ["O", 0.0106, 0.5628, 0.7466], ["O", 0.5319, 0.5342, 0.5652], ["O", 0.1672, 0.0775, 0.6849], ["Hf", 0.4698, 0.3997, 0.1786], ["Hf", 0.1874, 0.7416, 0.4408], ["Hf", 0.0176, 0.6549, 0.1821], ["Hf", 0.8473, 0.0983, 0.7191], ["O", 0.8375, 0.9514, 0.8254], ["Hf", 0.4567, 0.158, 0.7663], ["O", 0.0943, 0.8966, 0.3715], ["O", 0.5571, 0.1836, 0.6226], ["O", 0.5857, 0.432, 0.0338], ["O", 0.4179, 0.0679, 0.0878], ["O", 0.6104, 0.8847, 0.039], ["Hf", 0.9656, 0.2822, 0.9483], ["O", 0.7895, 0.2251, 0.5891], ["Hf", 0.2251, 0.1458, 0.0438], ["O", 0.4806, 0.2361, 0.2433], ["O", 0.1901, 0.86, 0.5913]]}, "notes_on_the_results": {"known_limit": "Against 12 measured cases on GaN and SiC, ten of this method's conduction edges were within about 0.8 eV, as often high as low. MgO's was about 3 eV too low, and that of an oxide of Al and Ti 1.5 eV too high. So a change in the barrier for electrons between insulators was no better than predicting none. "}, "run_times": ["r²SCAN and HSE06 on the channel's crystal in our DFT code (4 atoms): 11 s on 16 vCPUs (Intel Xeon).", "melt, quench and vibrations of the glass with PET-MAD, 6 runs (105 atoms): 2,193 to 2,435 s each on 4 vCPUs (AMD EPYC).", "r²SCAN relaxation of the glass in our DFT code, 6 runs (105 atoms): 224 to 977 s each on 16 vCPUs (AMD EPYC, Intel Xeon).", "levels of the glass in our DFT code, once with HSE06 and twice with dielectric-dependent PBE0, 6 runs (105 atoms): 405 to 776 s each on 16 vCPUs (AMD EPYC, Intel Xeon).", "melt and quench of the insulator on the channel with PET-MAD, 10 runs (282 atoms): 872 to 2,160 s each on 16 vCPUs (AMD EPYC, Intel Xeon).", "r²SCAN relaxation of the stack in our DFT code, 10 runs (372 atoms): 376 to 1,390 s each on 16 vCPUs (AMD EPYC, Intel Xeon)."]}